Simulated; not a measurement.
{"formula": "CuHgI2", "space_group": "P2/m", "property": "electric field gradients and quadrupole couplings", "method": {"name": "r²SCAN+rVV10", "program": "dft", "known_error": "These runs use's own PAW data, which differ from the ground state's."}, "notes": ["The gradients are for atoms at rest. Vzz is the tensor's principal value of largest size. A coupling is the size of eQVzz/h, for the isotope's tabulated quadrupole moment Q (Stone, IAEA, INDC(NDS)-0833, 2021). A site's number counts its element's sites in the structure's order.", "Spin–orbit coupling is left out, which can move the gradients at and beside Hg and I. In our tests it moved some heavy elements' by next to nothing, and Bi's in Bi₂Se₃ by over half.", "We haven't compared a gradient at Hg with measurement, so the known error doesn't cover it.", "The remaining notes are on the crystal's structure and ground state.", "r²SCAN binds monovalent Cu in halides too weakly against divalent Cu and the metal, by 0.3 to 0.5 eV for each Cu atom in our tests against measurement. So it makes the real CuCl, CuBr and CuI unstable, and halides with less Cu too stable.", "r²SCAN+rVV10 puts Cu's and Ag's filled d levels too high, so such a compound's gap is typically 1 to 2 eV too narrow, and can close."], "caution": "Some of these results are doubtful; see the notes after them.", "values": {"sites": {"Cu": {"Vzz_1e21_V_per_m2": 0.41, "asymmetry": 0.3, "isotope": "63Cu", "quadrupole_coupling_size_MHz": 2.2, "highest_NQR_line_MHz": 1.11}, "Hg": {"Vzz_1e21_V_per_m2": -32.2, "asymmetry": 0.4, "Vzz_axis": "towards a neighbouring Hg", "isotope": "201Hg", "quadrupole_coupling_size_MHz": 302, "highest_NQR_line_MHz": 155}, "I1": {"Vzz_1e21_V_per_m2": 33.0, "asymmetry": 0.07, "isotope": "127I", "quadrupole_coupling_size_MHz": 549, "highest_NQR_line_MHz": 164}, "I2": {"Vzz_1e21_V_per_m2": -35.6, "asymmetry": 0.87, "isotope": "127I", "quadrupole_coupling_size_MHz": 593, "highest_NQR_line_MHz": 160}}}, "structure": {"cell": {"a": 6.863, "b": 4.262, "c": 9.379, "beta": 108.74}, "sites": [["Cu", "2m", 0.0444, 0, 0.3752], ["Hg", "2n", 0.4431, 0.5, 0.1212], ["I", "2m", 0.3356, 0, 0.6384], ["I", "2n", 0.0943, 0.5, 0.2288]], "relaxed_in": "r²SCAN+rVV10", "starting_structure": "a calculated one from the Alexandria database"}, "ground_state": {"method": "r²SCAN+rVV10", "program": "dft", "energy_above_hull_meV_per_atom": 58, "magnetic_order": "none"}, "notes_on_the_results": {"notes": ["Where the asymmetry is near 1, Vzz's sign and axis say little."]}, "run_times": {"this_property": ["r²SCAN+rVV10 single point with electric field gradients (8 atoms, 144 k-points): 32 s on 4 vCPUs (Intel Xeon)."]}}